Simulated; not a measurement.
{"formula": "Sr3Zn2Ga2", "space_group": "C2/m", "property": "electric field gradients and quadrupole couplings", "method": {"name": "r²SCAN", "program": "dft", "known_error": "In our tests on 74 crystals, 83 quadrupole couplings of various elements lay typically 10% from the measured ones, and within 25% four times in five, though small ones can be far off."}, "notes": ["The gradients are for atoms at rest. Vzz is the tensor's principal value of largest size. A coupling is the size of eQVzz/h, for the isotope's tabulated quadrupole moment Q (Stone, IAEA, INDC(NDS)-0833, 2021). A site's number counts its element's sites in the structure's order."], "caution": "Some of these results are doubtful; see the notes after them.", "values": {"sites": {"Sr1": {"Vzz_1e21_V_per_m2": -4.98, "asymmetry": 0.87, "isotope": "87Sr", "quadrupole_coupling_size_MHz": 36.7, "highest_NQR_line_MHz": 5.72}, "Sr2": {"Vzz_1e21_V_per_m2": 4.74, "asymmetry": 0.19, "isotope": "87Sr", "quadrupole_coupling_size_MHz": 35.0, "highest_NQR_line_MHz": 5.81}, "Zn": {"Vzz_1e21_V_per_m2": -6.3, "asymmetry": 0.87, "isotope": "67Zn", "quadrupole_coupling_size_MHz": 18.6, "highest_NQR_line_MHz": 5.03}, "Ga": {"Vzz_1e21_V_per_m2": 3.47, "asymmetry": 0.14, "Vzz_axis": "at 80° to its shortest bond (to Ga)", "isotope": "69Ga", "quadrupole_coupling_size_MHz": 14.4, "highest_NQR_line_MHz": 7.2}}}, "structure": {"cell": {"a": 11.753, "b": 4.417, "c": 8.559, "beta": 114.07}, "sites": [["Sr", "2a", 0, 0, 0], ["Sr", "4i", 0.193, 0, 0.6469], ["Zn", "4i", 0.4923, 0, 0.6519], ["Ga", "4i", 0.3034, 0, 0.0702]], "relaxed_in": "r²SCAN", "starting_structure": "a calculated one from the Alexandria database"}, "ground_state": {"method": "r²SCAN", "program": "dft", "energy_above_hull_meV_per_atom": 40, "magnetic_order": "none"}, "notes_on_the_results": {"notes": ["By Löwdin's projections, Ga's p orbital along the axis of Vzz holds 0.90 electrons, and the two across it 0.85 each on average. These counts move charge from anions to cations, so they compare only between sites with like neighbours, and to about 0.03 electron. In our tests an imbalance of under 0.2 electron followed the gradient poorly.", "At Sr1, Sr2 and Zn, a coarser mesh of k-points may change the gradient by up to a quarter, or by 0.04 × 10²¹ V/m² where it is small.", "Where the asymmetry is near 1, Vzz's sign and axis say little."]}, "run_times": {"this_property": ["r²SCAN single point with electric field gradients, 2 runs (7 atoms): 16 s (972 k-points) and 38 s (2,112 k-points) on 16 vCPUs.", "r²SCAN single point (7 atoms, 480 k-points): 10 s on 16 vCPUs (AMD EPYC).", "Together these used 17 vCPU-minutes."]}}